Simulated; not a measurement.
{"formula": "InAl3P4", "space_group": "P-43m", "property": "a dopant's or impurity's charge states, levels and formation energy", "of": {"defect": "interstitial Cl"}, "series": ["Guests between the atoms in InAl3P4 (P-43m)", "Cl between the atoms in different crystals"], "results": {"r²SCAN": {"method": {"name": "r²SCAN supercell at one k-point, searched from several starting structures in PBEsol, corrected for its size, and set against HSE06's band edges, with the energies of the states that are stable or nearly so from a larger supercell of 96 atoms", "program": "VASP 6.6.1 for the supercells and the alignment of the band edges, and our DFT code for the host's permittivities, gap in HSE06 and competing phases, with our own scripts for the search, the relaxations and the size correction", "known_error": "As it's run here, against 10 measured levels of interstitials (all in Si or Ge), this method was 0.08 eV off on average, or 7% of the gap (18% at worst), where guessing mid-gap is 27% off. Any that it didn't find in the gap (2) count as at its edge. That passed our mark. The tests of the method as it's run here weren't blind: the calculation, and our rules for which values count, were refined after results on those cases had been seen, though nothing was fitted to them. Formation energies were checked only for 8 interstitial 3d metals in Si, and were 0.43 eV (16%) from measured ones on average, and mostly too low.", "formation_energies": "They are VASP's, all lowered by 0.01 eV, which is our DFT code's difference from it on single points at a charge of +1, each with its own elements. That is because VASP's PAW files here are lighter."}, "values": {"host_band_gap_in_HSE06_eV": 2.4, "stable_charges": [3, 1, -1], "further_charges_may_be_stable": true, "transition_levels": [{"charges": "+3/+1", "above_valence_band_eV": 0.02, "below_conduction_band_eV": 2.39}, {"charges": "+1/-1", "above_valence_band_eV": 1.41, "below_conduction_band_eV": 1.0}], "formation_energy_with_fermi_level_at_valence_band_top_eV": {"+3": 2.42, "+2": 2.93, "+1": 2.46, "-1": 5.27}, "formation_energy_with_fermi_level_in_mid_gap_eV": 3.66, "growth_for_these_energies": {"favours_the_defect": "most", "chemical_potentials_from_elements_at_0_K_eV": {"Cl": -1.88}, "in_equilibrium_with": ["the phases into which the crystal would decompose, in its place", "elemental P", "solid AlP from the Materials Project", "solid AlCl₃ from the Materials Project"]}}, "bader_charges": {"method": "Bader's partition of r²SCAN's density in our DFT code, on VASP's structures and spins, in units of e. They are usually much smaller than formal charges.", "by_the_cell's_charge": {"+3": {"guest": -0.93, "nearest_neighbours": [{"element": "Al", "count": 3, "mean_charge": 2.19, "in_the_perfect_crystal": 2.2}]}, "+1": {"guest": -0.76, "nearest_neighbours": [{"element": "Al", "count": 1, "mean_charge": 2.23, "in_the_perfect_crystal": 2.2}, {"element": "P", "count": 1, "mean_charge": -0.81, "in_the_perfect_crystal": -1.89}]}, "−1": {"guest": -0.99, "nearest_neighbours": [{"element": "In", "count": 1, "mean_charge": 1.0, "in_the_perfect_crystal": 0.95}, {"element": "Al", "count": 3, "mean_charge": 2.21, "in_the_perfect_crystal": 2.2}]}}}, "second_code": {"method": "Our DFT code repeated the stable states in r²SCAN as single points on VASP's structures and spins, with its own PAW files and its own energies of the elements. It then searched each for a lower electronic state, with the spin free and the atoms held. The structures, the band edges, any change in a larger supercell and any hydrogen-like estimate are taken from the first calculation, so those aren't checked.", "levels_above_valence_band": {"(+3/+1)": {"VASP_eV": 0.02, "dft_eV": 0.03, "difference_as_percent_of_the_gap": 0.4}, "(+1/−1)": {"VASP_eV": 1.41, "dft_eV": 1.4, "difference_as_percent_of_the_gap": -0.2}}, "formation_energy_from_the_elements_in_mid_gap": {"VASP_eV": 1.79, "dft_eV": 1.78, "difference_as_percent": -0.4}, "search_by_charge": {"+3": "It found no state more than 0.05 eV lower.", "+1": "It found no state more than 0.05 eV lower.", "−1": "It found no state more than 0.05 eV lower."}}, "g0w0": {"method": "Our DFT code ran G₀W₀ from r²SCAN, without spin–orbit coupling, on the host's own cell, with a k-mesh of 3×3×3, and on the defect's closed shells, with the supercell's 48 sites and one k-point. A closed shell's quasiparticle gives the level with the atoms held, and our own code corrects that for the cell's size, taking its charge as a point. VASP's energy of the relaxation that follows is added where an electron leaves, and subtracted where one arrives. A level that takes several electrons at once is the mean of its steps. These levels weren't converged in the cell's size or checked against measurements, and a d or f level can depend strongly on the functional from which G₀W₀ starts.", "host's_gap_eV": 2.68, "levels": {"(+1/−1)": {"r²SCAN's_level_as_percent_of_HSE06's_gap": 59, "G₀W₀'s_level_above_its_valence_band_eV": 1.48, "as_percent_of_its_gap": 55, "steps": [{"from_charge": 1, "to_charge": 0, "G₀W₀'s_level_with_the_atoms_held_eV": 2.53, "r²SCAN's_relaxation_energy_eV": 0.71, "change_in_a_larger_supercell_eV": 0.02}, {"from_charge": -1, "to_charge": 0, "G₀W₀'s_level_with_the_atoms_held_eV": 0.22, "r²SCAN's_relaxation_energy_eV": 0.99, "doubt": "Relaxed from its copy nearest the initial structure, the final state lies 0.17 eV higher in this supercell, so the relaxation energy is unsure by at least that difference.", "change_in_a_larger_supercell_eV": -0.08}]}}}}, "HSE06": {"method": {"name": "HSE06 supercell at one k-point, with the atoms relaxed from where r²SCAN left them after a search in PBEsol, and corrected for its size, with r²SCAN's changes of energy in a larger supercell of 96 atoms", "program": "Our DFT code, after the semilocal runs in VASP 6.6.1, with our own scripts for the search, the relaxations and the size correction", "known_error": "As it's run here, against 9 measured levels of interstitials (all in Si or Ge), this method was 0.13 eV off on average, or 12% of the gap (28% at worst), where guessing mid-gap is 26% off. Any that it didn't find in the gap (2) count as at its edge. That missed our pass mark, since it lacked over a fifth of the levels. It gave no value for 1 more. The tests of the method as it's run here weren't blind: the calculation, and our rules for which values count, were refined after results on those cases had been seen, though nothing was fitted to them."}, "values": {"host_band_gap_eV": 2.4, "stable_charges": [3, 1, -1], "further_charges_may_be_stable": true, "transition_levels": [{"charges": "+3/+1", "above_valence_band_eV": 0.02, "below_conduction_band_eV": 2.38}, {"charges": "+1/-1", "above_valence_band_eV": 1.37, "below_conduction_band_eV": 1.03}]}}, "DD-RSH-CAM": {"method": {"name": "DD-RSH-CAM supercell at one k-point, with the atoms relaxed from where r²SCAN left them after a search in PBEsol, and corrected for its size, with r²SCAN's changes of energy in a larger supercell of 96 atoms", "program": "Our DFT code, after the semilocal runs in VASP 6.6.1, with our own scripts for the search, the relaxations and the size correction", "known_error": "As it's run here, against 9 measured levels of interstitials (all in Si or Ge), this method was 0.23 eV off on average, or 20% of the gap (54% at worst), and mostly too high, where guessing mid-gap is 26% off. Any that it didn't find in the gap (2) count as at its edge. That missed our pass mark, since it lacked over a fifth of the levels. It gave no value for 1 more. The tests of the method as it's run here weren't blind: the calculation, and our rules for which values count, were refined after results on those cases had been seen, though nothing was fitted to them."}, "values": {"host_band_gap_eV": 2.55, "stable_charges": [3, 1, -1], "further_charges_may_be_stable": true, "transition_levels": [{"charges": "+3/+1", "above_valence_band_eV": 0.13, "below_conduction_band_eV": 2.42}, {"charges": "+1/-1", "above_valence_band_eV": 1.46, "below_conduction_band_eV": 1.09}]}}}, "agreement": "The functionals r²SCAN, HSE06 and DD-RSH-CAM agree that this defect can turn positive (a donor level) or negative (an acceptor level), and that it is stable at a charge of +3, +1 and −1. A level counts here however deep it is, and needn't dope the crystal. Further charges may be stable in each. Of the levels that can be compared, (+3/+1) differs most: r²SCAN, HSE06 and DD-RSH-CAM put it 1%, 1% and 5% of the way up their gaps, and differ by 4% of the gap. These results aren't independent: the hybrids start from r²SCAN's structures and spins, or from each other's, and try no other charge, and r²SCAN takes HSE06's band edges.", "formation_energy_from_the_elements_in_mid_gap": {"about": "The guest comes from its element at 0 K, and any atom that it replaces returns to its own, so no compound limits their chemical potentials. The Fermi level is in the middle of HSE06's gap, and each method has its own lowest charge there. The elements have r²SCAN's structures and magnetic orders in each method, but for weak moments and moves worth under 0.05 eV, and any change that r²SCAN found in a larger supercell is added in each. Unless it's noted otherwise, the r²SCAN and rev-vdW-DF2 values are VASP's, shifted by our DFT code's difference from it on single points in r²SCAN. The HSE06 value comes from the same code and supercells as its levels, with no dispersion forces. The rev-vdW-DF2 value comes from single points in VASP on r²SCAN's structures and spins, at each charge within 0.5 eV of the lowest in r²SCAN. HSE06's and rev-vdW-DF2's formation energies haven't been checked against measurements.", "r²SCAN": {"program": "VASP, shifted towards our DFT code", "charge": 1, "energy_eV": 1.78}, "HSE06": {"program": "our DFT code", "charge": 1, "energy_eV": 1.89, "by_charge_with_fermi_level_at_valence_band_top_eV": {"+3": 0.64, "+1": 0.69, "−1": 3.43}}, "rev-vdW-DF2": {"program": "VASP, shifted towards our DFT code", "charge": 1, "energy_eV": 1.58}, "agreement": {"on_the_sign": "they agree", "spread_eV": 0.31, "spread_as_percent_of_the_mean_size": 18}}, "explaining_quantities": {"about": "These are for the first supercell, and the charges that came out stable, except those whose energy is only an estimate. Each functional relaxes from the last one's structure, and stops once it's predicted to gain under 8 meV more (16 in r²SCAN, after its first step), so distances may be a few hundredths of an Å off its own minimum, or still the last one's. One k-point can split bonds that should be equal, by as much as 6% for a soft centre in a narrow gap, and so a splitting of that size doesn't show a real distortion. A guest's move off its site may be false too. Orbitals are Kohn–Sham ones at the supercell's one k-point, which misses the band edges, and count from that functional's own valence-band top with no correction for the cell's charge, so they aren't transition levels. The nearest atoms needn't all be bonded.", "host_band_edges_on_r²SCAN's_structure_with_the_mean_potentials_aligned": {"r²SCAN": {"valence_band_top_eV": 0.0, "conduction_band_bottom_eV": 2.06}, "HSE06": {"valence_band_top_eV": -0.28, "conduction_band_bottom_eV": 2.12}}, "host_static_permittivity_in_r²SCAN_principal_values": [10.2, 10.2, 10.2], "r²SCAN": {"moments_and_shares": "within VASP's atomic spheres", "by_charge": {"+3": {"nearest_atoms_Å": {"Al": [2.34, 2.53, 2.53], "In": [3.14]}, "largest_move_of_a_host_atom_Å": 2.72, "the_cell's_moment_μB": 0, "highest_filled_orbital": {"eV": -0.51, "percent_on_the_guest": 1}, "lowest_empty_orbital": {"eV": 1.66, "percent_on_the_guest": 4}}, "+1": {"nearest_atoms_Å": {"P": [2.15, 2.88], "Al": [2.22, 3.0]}, "largest_move_of_a_host_atom_Å": 0.89, "the_cell's_moment_μB": 0, "highest_filled_orbital": {"eV": -0.43, "percent_on_the_guest": 3}, "lowest_empty_orbital": {"eV": 2.1, "percent_on_the_guest": 25}}, "-1": {"nearest_atoms_Å": {"Al": [2.35, 2.35, 2.35], "In": [2.64], "P": [2.88, 2.88, 2.88]}, "largest_move_of_a_host_atom_Å": 0.19, "the_cell's_moment_μB": 0, "highest_filled_orbital": {"eV": -0.04, "percent_on_the_guest": 22}, "lowest_empty_orbital": {"eV": 2.48, "percent_on_the_guest": 1}}}}, "HSE06": {"moments_and_shares": "Hirshfeld's and Voronoi's, in our DFT code", "by_charge": {"+3": {"nearest_atoms_Å": {"Al": [2.34, 2.53, 2.53], "In": [3.18]}, "largest_move_of_a_host_atom_Å": 2.7, "the_cell's_moment_μB": 0, "highest_filled_orbital": {"eV": -0.55, "percent_on_the_guest": 1}, "lowest_empty_orbital": {"eV": 2.05, "percent_on_the_guest": 4}}, "+1": {"nearest_atoms_Å": {"P": [2.13, 2.87], "Al": [2.23, 3.0]}, "largest_move_of_a_host_atom_Å": 0.89, "the_cell's_moment_μB": 0, "highest_filled_orbital": {"eV": -0.48, "percent_on_the_guest": 2}, "lowest_empty_orbital": {"eV": 2.62, "percent_on_the_guest": 9}}, "-1": {"nearest_atoms_Å": {"Al": [2.35, 2.35, 2.36], "In": [2.66], "P": [2.86, 2.87, 2.87]}, "largest_move_of_a_host_atom_Å": 0.18, "the_cell's_moment_μB": 0, "highest_filled_orbital": {"eV": -0.1, "percent_on_the_guest": 13}, "lowest_empty_orbital": {"eV": 2.85, "percent_on_the_guest": 1}}}}, "DD-RSH-CAM": {"moments_and_shares": "Hirshfeld's and Voronoi's, in our DFT code", "by_charge": {"+3": {"nearest_atoms_Å": {"Al": [2.33, 2.52, 2.52], "In": [3.15]}, "largest_move_of_a_host_atom_Å": 2.7, "the_cell's_moment_μB": 0, "highest_filled_orbital": {"eV": -0.55, "percent_on_the_guest": 1}, "lowest_empty_orbital": {"eV": 2.2, "percent_on_the_guest": 4}}, "+1": {"nearest_atoms_Å": {"P": [2.13, 2.87], "Al": [2.22, 3.0]}, "largest_move_of_a_host_atom_Å": 0.89, "the_cell's_moment_μB": 0, "highest_filled_orbital": {"eV": -0.47, "percent_on_the_guest": 2}, "lowest_empty_orbital": {"eV": 2.8, "percent_on_the_guest": 6}}, "-1": {"nearest_atoms_Å": {"Al": [2.35, 2.35, 2.36], "In": [2.66], "P": [2.86, 2.87, 2.87]}, "largest_move_of_a_host_atom_Å": 0.18, "the_cell's_moment_μB": 0, "highest_filled_orbital": {"eV": -0.11, "percent_on_the_guest": 12}, "lowest_empty_orbital": {"eV": 3.01, "percent_on_the_guest": 1}}}}}, "structure": {"host": {"relaxed_in": "r²SCAN", "relaxed_by": "our DFT code", "cell": {"a": 5.579}, "sites": [["In", "1a", 0, 0, 0], ["Al", "3c", 0, 0.5, 0.5], ["P", "4e", 0.261, 0.261, 0.261]], "starting_structure": "an ordered model of a disordered alloy, made by putting other elements into a structure from the Materials Project or the Crystallography Open Database and relaxing it with the learned potential PET-OMat"}, "defect_in_r²SCAN": {"supercell_vectors_Å": [[-5.579, -5.579, 5.579], [-5.579, 5.579, 5.579], [-5.579, 0.0, -11.159]], "the_16_nearest_atoms_from_the_guest_by_charge_Å": {"+3": [["Al", -1.48, -1.07, -1.47], ["Al", 1.6, 1.06, -1.64], ["Al", -1.65, 1.07, 1.6], ["In", 1.47, -2.37, 1.45], ["P", -0.82, -3.11, -0.85], ["P", -2.84, 2.14, -0.09], ["P", -0.08, 2.14, -2.85], ["P", -0.09, 2.18, 2.87], ["P", 2.88, 2.18, -0.09], ["P", 2.71, -0.58, 2.72], ["P", -2.67, -0.67, 2.74], ["P", 2.73, -0.67, -2.7], ["In", 1.37, 3.56, 1.37], ["Al", -1.45, 3.55, -1.46], ["P", -2.95, -0.29, -2.94], ["Al", 1.34, 0.75, 4.12]], "+1": [["P", -0.34, 1.53, -1.47], ["Al", 1.87, -0.89, 0.81], ["P", 0.18, -2.12, 1.93], ["Al", -1.52, 2.55, 0.36], ["In", -1.55, -0.47, -2.62], ["P", -2.79, 1.03, 1.71], ["In", -1.33, -0.47, 3.15], ["P", -2.76, -1.89, -0.92], ["P", 2.86, 0.98, 1.79], ["Al", -1.28, -3.26, 0.41], ["P", 2.89, -2.01, -0.95], ["Al", 1.56, 2.46, -2.49], ["P", 0.11, 3.64, 1.69], ["Al", -4.13, -0.43, 0.37], ["Al", 1.44, 2.31, 3.17], ["P", 0.13, -1.88, -3.82]], "-1": [["Al", 1.38, 1.34, 1.34], ["Al", -1.34, 1.34, -1.38], ["Al", -1.35, -1.39, 1.34], ["In", 1.53, -1.53, -1.52], ["P", -0.02, 0.02, 2.88], ["P", -2.88, 0.02, 0.01], ["P", -0.02, 2.88, 0.01], ["P", 0.0, 0.0, -3.0], ["P", -0.01, -3.0, 0.0], ["P", 3.01, 0.0, 0.01], ["P", -2.62, 2.62, 2.61], ["Al", -1.36, 4.22, 1.36], ["Al", -4.23, 1.36, 1.34], ["Al", -1.35, 1.37, 4.22], ["In", 1.45, -1.46, 4.21], ["Al", 1.43, -4.25, 1.36]]}}}, "notes": {"on all the methods": ["Charges from +3 to −1 were calculated, in a supercell of 48 atoms whose images lie 9.7 Å apart. There, at one mean-value k-point, away from Γ, VASP relaxed 140 defect structures with PBEsol, and then, with r²SCAN, the best at each charge that the defect held. A relaxation stops, often at its first step in the second functional, once it is predicted to gain under 4 meV more in the first or 8 meV in the second (16 after its first step), and that gain is counted. One that runs out of steps may have up to 50 meV left. The size correction (after Kumagai and Oba) uses a static permittivity of 10.2. Of the structures in PBEsol, 96 began from random places, at charges of +3, +1, 0 and −1, and three of these came to no usable end. An earlier best structure at each such charge was also relaxed further in PBEsol, towards a tolerance of 0.2 meV. Where PBEsol left other forms near the best there, the lowest few were relaxed in r²SCAN too. Last, nine in PBEsol began from the best structure of a nearby charge. That stage, with its finds carried to nearby charges, lowered the first supercell's own state by 0.15 eV at +3. Since the first supercell's size can decide between close structures, two more of them, at charges of +1 and −1, were relaxed in r²SCAN in a larger one too. No clearly lower state came of that.", "Only its likeliest places and some random ones were calculated, so a lower one may have been missed.", "A guest that takes a host atom's site, and leaves that atom between the others, can count as this defect too, but the search often misses such forms. The values aren't compared with those of the two as separate defects, which may cost less.", "At a charge of +3 it has in effect taken one P's site in the first supercell, so the atom without a site is the host's.", "Only the nearest neighbours are listed, so longer bonds may be left out.", "Every value leaves out spin–orbit coupling, which in r²SCAN narrows the host's gap by 0.04 eV (2%).", "The host was relaxed with its symmetry kept. On a coarser k-mesh that both codes took, VASP's gap with the supercell's PAW files differs from our DFT code's in HSE06 by +0.001 eV (+0.1%), and in DD-RSH-CAM by +0.004 eV (+0.1%).", "DD-RSH-CAM's share of exact exchange comes from the electronic permittivity in r²SCAN, and wasn't made self-consistent. Fitted to the screening in the random-phase approximation on r²SCAN's bands, its inverse range is 1.23 Å⁻¹.", "The search can still miss a lower structure. In 91 settled defects of a random sample, twelve further random starting structures at each charge that they held lowered the least energy at some Fermi level by over 0.1 eV in 11, in r²SCAN's first supercell. The median of those falls was 0.4 eV (17% of the gap), and the largest 1.9 eV. Counting unstable charges too, 27 of 424 states fell by over 0.1 eV. This record's search had one more round than was tested there, and how often that still misses a structure wasn't measured.", "At a charge of +3, the search's last stage replaced its earlier state, for a gain of under 0.5 eV. That earlier state could still be the lower in a larger supercell or a hybrid.", "To scale any error here, 0.1 eV is 4.2% of this crystal's gap in HSE06. The tests and other runs of ours that the methods' notes cite mostly used earlier builds of the programs."], "on r²SCAN": ["Aligned by the mean electrostatic potential, HSE06's valence-band top lies 0.28 eV below r²SCAN's, and its conduction-band bottom 0.06 eV above r²SCAN's, whose gap is 2.06 eV with the supercell's settings. Unless it is said below, a deep level stays put while those edges move, so its depth changes by that edge's shift.", "With r²SCAN, VASP also relaxed the states that are stable or nearly so in a larger supercell, of 96 atoms whose images lie 13.7 Å apart, and corrected them likewise. That changed their energies by −0.01 eV at +3, −0.04 eV at +2, +0.07 eV at +1, +0.08 eV at 0, +0.05 eV at 0 with the electron trapped and 0.00 eV at −1. The results include those changes, while the structures are the first cell's. Any other charge takes the change of the nearest one that was repeated without a trapped carrier. Counting from the valence-band top, the first cell alone gave (+1/−1) at 1.44 eV.", "The level (+3/+1) takes more than one electron at once (negative U), and there the charge +2 lies 0.50 eV higher. The level (+1/−1) takes more than one electron at once, but there the charge 0 lies 0.02 eV higher with its electron self-trapped (and its self-interaction taken out), so near that a negative U isn't shown.", "At a charge of −1, it has 3 Al at 2.35 Å and 1 In at 2.64 Å. At a charge of +1, it has 1 P at 2.15 Å and 1 Al at 2.22 Å, and one P atom has moved 0.9 Å away from it. At a charge of +3, it has 3 Al at 2.34 to 2.53 Å, and one P atom has moved 2.7 Å away from it, and two P have formed a bond of 2.22 Å.", "These energies put the crystal 12 meV per atom above its competing phases of other formulas, which is within the functional's error, so it is taken as level with them, which narrows the chemical potentials' range or fixes them. From its element at 0 K, whatever else that would form, it costs 1.88 eV less.", "That near the valence-band top, and at so high a charge, (+3/+1) may not lie in the gap at all, given the error of the correction for the cell's size. The search stops at a charge of +3, though the defect may have more electrons to lose. So a level may be missing, and the formation energy too high where the Fermi level is low.", "These further numbers aren't settled. The distortion that traps the electron costs 0.67 eV, so that its light would peak at 0.76 eV.", "With the Fermi level at the valence-band top, the formation energy is 3.88 eV at a charge of 0. By these runs that charge is never stable.", "Cl₂ is taken as no richer than at 1000 K and 1 bar, and all else is at 0 K.", "The size correction reaches 2.1 eV in the first supercell, so the energy at a charge of +3 is less sure. The level (+3/+1) lies inside r²SCAN's own valence band, and would leave the gap if it moved with that edge to HSE06's. HSE06 often makes so wide a gap too narrow, by a few tenths of an eV or, in the widest, by over 2 eV, so levels may lie further from one edge or both than is given, and one just inside the true gap may be missed. The edges' error also passes into the formation energies of charged states, and of those with a shallow or localised carrier.", "The chemical potentials rest on energies at 0 K in r²SCAN, by our DFT code, of the elements, the host and any competing phases, each relaxed within its symmetry and searched for lower magnetic states in small cells. Those phases were picked from lists of known and predicted crystals by earlier calculations and learned potentials' estimates, so one may have been missed. Unmeasured cells that seem to be only the host with a little of the guest weren't counted."], "on HSE06": ["Our DFT code then relaxed the perfect cell and six of the defect's structures in HSE06, on the same lattice. The perfect cell's atoms moved by up to 0.01 Å, which gained 0.00 eV, and the defect's structures were given the same moves beforehand. The valence-band top and the gap of 2.40 eV are HSE06's by our DFT code for the crystal's own cell, whose atoms were relaxed likewise, but on a k-mesh and with its symmetry kept. That hardly changed the gap.", "At each structure's end our DFT code searched for a lower electronic state, with the net spin free. The atoms were held in that search, so it can miss a state that is lower only once they have moved. For the states that count it found none more than 0.03 eV lower.", "With r²SCAN, VASP also relaxed the states that are stable or nearly so in a larger supercell, of 96 atoms whose images lie 13.7 Å apart, and corrected them likewise. That changed their energies by −0.01 eV at +3, −0.04 eV at +2, +0.07 eV at +1, +0.05 eV at 0 and 0.00 eV at −1. HSE06 wasn't run in that cell, and its energies at those charges are given the same changes. Any other charge takes the change of the nearest one that was repeated without a trapped carrier. Where its own electron is spread and not trapped, that state takes the change of the one without it.", "As the Fermi level rises through the gap, the defect's charge goes from +3 to +1, then −1. (+3/+1) lies 0.02 eV above the valence-band top and 2.38 eV below the conduction-band bottom. It takes more than one electron at once (negative U), and there the charge +2 lies 0.52 eV higher. (+1/−1) lies 1.37 eV above the valence-band top and 1.03 eV below the conduction-band bottom. It takes more than one electron at once (negative U), and there the charge 0 lies 0.24 eV higher.", "Counting from the valence-band top, the study from r²SCAN's energies, in the same gap, has (+3/+1) at 0.02 eV; (+1/−1) at 1.41 eV.", "At a charge of −1, it has 3 Al at 2.35 Å, 1 In at 2.66 Å and 1 P at 2.86 Å. At a charge of +1, it has 1 P at 2.13 Å and 1 Al at 2.23 Å, and one P atom has moved 0.9 Å away from it. At a charge of +3, it has 3 Al at 2.34 to 2.53 Å, and one P atom has moved 2.7 Å away from it, and two P have formed a bond of 2.22 Å.", "The defect's own relaxation in HSE06 gained 0.01 eV at +3, 0.01 eV at +2, 0.01 eV at +1, 0.01 eV at 0 and 0.01 eV at −1.", "The following capture's numbers are only for information, and aren't settled, since one of its two states isn't counted as stable. At a charge of 0 the defect can capture an electron from the conduction-band bottom, which frees 1.27 eV. The atoms then rearrange, by 14.9 amu^½ Å in mass-weighted distance, and give 1.19 eV to phonons, so the emission peaks at 0.08 eV. Of that relaxation, 0.02 eV is the correction for the cell's size, mostly for the ions' polarisation beyond it. The motion and its forces are only those within the cell. An atom moves by 1.5 Å or more, even to the nearest copy of the final structure. Any error in HSE06's gap passes into these energies. So this capture's relaxation probably includes a step from one well to another, which one pair of parabolas doesn't describe, and no phonon energy, Huang–Rhys factor, barrier or width is given. This capture is at the level (0/−1), 1.13 eV above the valence-band top and 1.27 eV below the conduction-band bottom. That isn't among the levels above, since the state at a charge of 0 misses being stable by 0.24 eV where it comes nearest. In that state, with one unpaired electron and 50% of the atoms' spin on one P, it has 1 Al at 2.14 Å and 1 P at 2.55 Å, and one P atom has moved 1.3 Å away from it.", "That near the valence-band top, and at so high a charge, (+3/+1) may not lie in the gap at all, given the error of the correction for the cell's size. The search stops at a charge of +3, though the defect may have more electrons to lose. So a level may be missing where the Fermi level is low.", "HSE06 often makes so wide a gap too narrow, by a few tenths of an eV or, in the widest, by over 2 eV, so levels may lie further from one edge or both than is given, and one just inside the true gap may be missed."], "on DD-RSH-CAM": ["Our DFT code then relaxed the perfect cell and six of the defect's structures in DD-RSH-CAM, on the same lattice. The perfect cell's atoms hardly moved. The valence-band top and the gap of 2.55 eV are DD-RSH-CAM's by our DFT code for the crystal's own cell, whose atoms were relaxed likewise, but on a k-mesh and with its symmetry kept. That hardly changed the gap. DD-RSH-CAM's share of exact exchange falls from 100% at short range to 13% at long range, which is the inverse of the crystal's electronic permittivity, and is half way between at 0.4 Å.", "At each structure's end our DFT code searched for a lower electronic state, with the net spin free. The atoms were held in that search, so it can miss a state that is lower only once they have moved. For the states that count it found none more than 0.03 eV lower.", "With r²SCAN, VASP also relaxed the states that are stable or nearly so in a larger supercell, of 96 atoms whose images lie 13.7 Å apart, and corrected them likewise. That changed their energies by −0.01 eV at +3, −0.04 eV at +2, +0.07 eV at +1, +0.05 eV at 0 and 0.00 eV at −1. DD-RSH-CAM wasn't run in that cell, and its energies at those charges are given the same changes. Any other charge takes the change of the nearest one that was repeated without a trapped carrier. Where its own electron is spread and not trapped, that state takes the change of the one without it.", "As the Fermi level rises through the gap, the defect's charge goes from +3 to +1, then −1. (+3/+1) lies 0.13 eV above the valence-band top and 2.42 eV below the conduction-band bottom. It takes more than one electron at once (negative U), and there the charge +2 lies 0.55 eV higher. (+1/−1) lies 1.46 eV above the valence-band top and 1.09 eV below the conduction-band bottom. It takes more than one electron at once (negative U), and there the charge 0 lies 0.24 eV higher.", "Counting from the valence-band top, the study from r²SCAN's energies, in HSE06's gap of 2.4 eV, has (+3/+1) at 0.02 eV; (+1/−1) at 1.41 eV. That puts (+3/+1) 2.39 eV and (+1/−1) 1.00 eV below HSE06's conduction-band bottom.", "At a charge of −1, it has 3 Al at 2.35 Å and 1 In at 2.66 Å. At a charge of +1, it has 1 P at 2.13 Å and 1 Al at 2.22 Å, and one P atom has moved 0.9 Å away from it. At a charge of +3, it has 3 Al at 2.33 to 2.52 Å, and one P atom has moved 2.7 Å away from it, and two P have formed a bond of 2.21 Å.", "The defect's own relaxation in DD-RSH-CAM gained 0.01 eV at +3, 0.01 eV at +2, 0.01 eV at +1, 0.00 eV at 0 and 0.01 eV at −1.", "The following capture's numbers are only for information, and aren't settled, since one of its two states isn't counted as stable. At a charge of 0 the defect can capture an electron from the conduction-band bottom, which frees 1.33 eV. The atoms then rearrange, by 14.9 amu^½ Å in mass-weighted distance, and give 1.18 eV to phonons, so the emission peaks at 0.15 eV. An atom moves by 1.5 Å or more, even to the nearest copy of the final structure. Any error in DD-RSH-CAM's gap passes into these energies. So this capture's relaxation probably includes a step from one well to another, which one pair of parabolas doesn't describe, and no phonon energy, Huang–Rhys factor, barrier or width is given. This capture is at the level (0/−1), 1.22 eV above the valence-band top and 1.33 eV below the conduction-band bottom. That isn't among the levels above, since the state at a charge of 0 misses being stable by 0.24 eV where it comes nearest. In that state, with one unpaired electron and 50% of the atoms' spin on one P, it has 1 Al at 2.13 Å and 1 P at 2.56 Å, and one P atom has moved 1.3 Å away from it.", "That near the valence-band top, and at so high a charge, (+3/+1) may not lie in the gap at all, given the error of the correction for the cell's size. The search stops at a charge of +3, though the defect may have more electrons to lose. So a level may be missing where the Fermi level is low."]}, "run_times": ["HSE06 single point, with a search for lower states, in our DFT code, 2 runs (48 to 49 atoms): 92 to 119 s each on 8 vCPUs (Intel Xeon).", "HSE06 relaxation, with a search for lower states, in our DFT code, 8 runs (48 to 49 atoms): 148 to 412 s each on 8 vCPUs (AMD EPYC, Intel Xeon).", "HSE06 band edges of the host in our DFT code, 2 runs (8 atoms): 9 to 11 s each on 16 vCPUs (AMD EPYC).", "HSE06 relaxation of the host's own cell in our DFT code (8 atoms): 13 s on 8 vCPUs (AMD EPYC).", "DD-RSH-CAM single point, with a search for lower states, in our DFT code, 2 runs (48 to 49 atoms): 110 to 401 s each on 8 vCPUs (Intel Xeon).", "DD-RSH-CAM relaxation, with a search for lower states, in our DFT code, 8 runs (48 to 49 atoms): 148 to 662 s each on 8 vCPUs (AMD EPYC, Intel Xeon).", "DD-RSH-CAM band edges of the host in our DFT code, 2 runs (8 atoms): 11 to 13 s each on 16 vCPUs (AMD EPYC).", "DD-RSH-CAM relaxation of the host's own cell in our DFT code (8 atoms): 36 s on 8 vCPUs (Intel Xeon).", "HSE06 single point of a reference in our DFT code (2 atoms): 5 s on 8 vCPUs (AMD EPYC).", "r²SCAN single point, with a search for lower states, in our DFT code, 4 runs (48 to 49 atoms): 22 to 50 s each on 8 vCPUs (AMD EPYC, Intel Xeon).", "r²SCAN single point of a reference in our DFT code (2 atoms): 4 s on 8 vCPUs (AMD EPYC).", "G₀W₀ of the host in our DFT code (8 atoms): 8 s on 16 vCPUs (Intel Xeon).", "G₀W₀ of a doped supercell in our DFT code, 2 runs (49 atoms): 33 to 66 s each on 16 vCPUs (AMD EPYC)."]}